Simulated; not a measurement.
{"formula": "Rb2Li2TiSe4", "space_group": "P4_2/mcm", "property": "relaxed structure and formation energy", "method": {"name": "r²SCAN+rVV10", "program": "dft"}, "notes": ["A learned potential took the relaxation's first steps, and DFT finished it. No distortion of lower symmetry was looked for, except any that an order of spins or orbitals brings, so the crystal may be unstable against one.", "The hull is built from a list of measured and predicted phases of these elements, in the same method. Most of those were relaxed by a learned potential and then loosely by DFT, which in a few left the potential's cell as it was.", "In our tests the cohesive energies of 22 transition metals missed by 0.4 eV per atom on average, and a compound carries its elements' errors in proportion.", "The formation energy is relative to bcc Rb, bcc Li, ω-Ti (lower in r²SCAN+rVV10 than its usual form) and trigonal Se.", "Our list of phases has no other structure of this formula, so none was compared.", "The gap in r²SCAN+rVV10 is typically 20 to 30% too narrow, by our tests."], "values": {"formation_energy_eV_per_atom": -1.472, "energy_above_hull_meV_per_atom": 0, "cohesive_energy_eV_per_atom": 3.76, "band_gap_eV": 2.03, "gap_is_direct": false, "least_direct_gap_eV": 2.07, "density_g_per_cm3": 3.65, "volume_Å3_per_atom": 27.72, "magnetic_order": "none", "dimensions_of_bonding": 3, "is_polar": false, "nearest_neighbours_Å": {"Ti–Se": 2.38, "Li–Se": 2.55, "Rb–Se": 3.61}, "neighbours": {"Rb": "8 Se (4 at 3.61 and 4 at 3.70 Å) [RbSe₈ cube]", "Li": "4 Se at 2.55 Å and 2 Ti at 3.05 Å [LiSe₄ tetrahedron, angles 99 to 116°]", "Ti": "4 Se at 2.38 Å and 4 Li at 3.05 Å [TiSe₄ tetrahedron]", "Se": "1 Ti at 2.38 Å, 2 Li at 2.55 Å and 4 Rb (2 at 3.61 and 2 at 3.70 Å)"}, "shortest_distances_of_other_pairs_Å": {"Rb–Li": 3.99}, "lowest_mixture_of_other_formulas": [{"formula": "Rb2TiSe3", "space_group": "C2/c", "share_of_atoms": 0.667, "formation_energy_eV_per_atom": -1.464, "structure_is_from": "Alexandria"}, {"formula": "Li2Se", "space_group": "Fm-3m", "share_of_atoms": 0.333, "formation_energy_eV_per_atom": -1.42, "structure_is_from": "the Materials Project"}], "energy_above_that_mixture_meV_per_atom": -23}, "structure": {"cell": {"a": 6.097, "c": 13.425}, "sites": [["Rb", "4i", 0.264, 0.264, 0], ["Li", "4e", 0, 0.5, 0.25], ["Ti", "2b", 0, 0, 0.25], ["Se", "8o", 0.2275, 0.2275, 0.3509]], "relaxed_in": "r²SCAN+rVV10", "before_relaxation": {"source": "a guess, made by putting other elements into another crystal's structure, and relaxing or resizing it with learned potentials", "space_group": "P4_2/mcm", "cell": {"a": 6.138, "c": 13.518}, "sites": [["Rb", "4i", 0.263, 0.263, 0], ["Li", "4e", 0, 0.5, 0.25], ["Ti", "2b", 0, 0, 0.25], ["Se", "8o", 0.2259, 0.2259, 0.351]]}}, "notes_on_the_results": {"notes": ["Through its 4 Se, Li shares edges with 2 Ti, and corners with 4 Li (Li–Se–Li 115°). Through its 4 Se, Ti shares edges with 4 Li. That count leaves out Rb.", "The relaxed crystal is itself among the listed phases, one built by analogy with a form of Rb₂Cu₂TiSe₄.", "No moments survive from a start with parallel spins.", "The band gap is indirect, from X to Γ. The least direct gap lies at X."], "on_the_method": {"known_error": "On compounds with a large volume per atom in our tests, it missed measured formation enthalpies by 0.06 eV per atom and volumes by 1.7% on average. Its competing phases and elements may have used any of our builds. Put on one zero, their energies agreed within 0.13 meV per atom in nine of ten, but about one magnetic run in fifty ended in another state."}}, "run_times": {"relaxation_and_ground_state": ["The learned potential PET-MAD, first guess at the structure, which DFT may not use (18 atoms): 8 s on 4 vCPUs (AMD EPYC).", "r²SCAN+rVV10 single point, 2 runs (18 atoms): 19 s (72 k-points) and 25 s (16 k-points, spin-polarised) on 4 vCPUs (Intel Xeon).", "r²SCAN+rVV10 relaxation (18 atoms, 16 k-points, 5 steps): 30 s on 4 vCPUs (Intel Xeon).", "r²SCAN+rVV10 single point with band energies, 2 runs (18 atoms, 18 k-points): 5 s (bands at 15 k-points) and 6 s (bands at 31 k-points) on 16 vCPUs (AMD EPYC).", "r²SCAN+rVV10 single point with band energies (18 atoms, 18 k-points, bands at 13 k-points): 20 s on 4 vCPUs (Intel Xeon).", "Together these used 9.7 vCPU-minutes."]}}